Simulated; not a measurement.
{"formula": "LiSrPuSe3", "space_group": "P2_1/m", "property": "electric field gradients and quadrupole couplings", "method": {"name": "r²SCAN+rVV10", "program": "dft", "known_error": "In our tests on 74 crystals, none a known magnet or with a U, 83 quadrupole couplings lay typically 10% from the measured ones, but small ones can be far off, and in four salts with nearly degenerate d orbitals Fe's Mössbauer splittings were mostly 1.6 to 3 times too large."}, "notes": ["The gradients are for atoms at rest. Vzz is the tensor's principal value of largest size. A coupling is the size of eQVzz/h, for the isotope's tabulated quadrupole moment Q (Stone, IAEA, INDC(NDS)-0833, 2021). A site's number counts its element's sites in the structure's order.", "Spin–orbit coupling is left out, which can move the gradients at and beside Pu. In our tests it moved some heavy elements' by next to nothing, and Bi's in Bi₂Se₃ by over half.", "The gradients are those of the magnetic state, whose order, uneven filling of the orbitals or slight distortion can give a site a gradient or an asymmetry that the structure's symmetry forbids. Where it makes a site's atoms differ, the largest is given. An NQR line leaves out the hyperfine field of that order, which would split it.", "The remaining notes are on the crystal's structure and ground state.", "A partly filled 5f shell has several states in r²SCAN, and a calculation can end in one that is up to 0.1 eV per atom above the lowest, with another gap and another ranking of the magnetic orders.", "r²SCAN puts the filled 5f levels of plutonium too high and the empty ones too low, so the real gap may be much wider than r²SCAN's.", "r²SCAN+rVV10 can choose the wrong magnetic order, or give one to a crystal that really has none."], "caution": "Some of these results are doubtful; see the notes after them.", "values": {"sites": {"Li": {"Vzz_1e21_V_per_m2": 0.043, "asymmetry": 0.16, "Vzz_axis": "towards a neighbouring Se", "isotope": "7Li", "quadrupole_coupling_size_MHz": 0.042, "highest_NQR_line_MHz": 0.021}, "Sr": {"Vzz_1e21_V_per_m2": 1.68, "asymmetry": 0.38, "isotope": "87Sr", "quadrupole_coupling_size_MHz": 12.4, "highest_NQR_line_MHz": 2.04}, "Pu": {"Vzz_1e21_V_per_m2": null}, "Se1": {"Vzz_1e21_V_per_m2": 1.29, "asymmetry": 0.72}, "Se2": {"Vzz_1e21_V_per_m2": 2.16, "asymmetry": 0.47}, "Se3": {"Vzz_1e21_V_per_m2": -1.11, "asymmetry": 0.58}}}, "structure": {"cell": {"a": 8.655, "b": 4.213, "c": 8.989, "beta": 102.29}, "sites": [["Li", "2e", 0.0859, 0.25, 0.0854], ["Sr", "2e", 0.1836, 0.25, 0.7338], ["Pu", "2e", 0.6689, 0.25, 0.6666], ["Se", "2e", 0.1064, 0.25, 0.3674], ["Se", "2e", 0.5665, 0.25, 0.3327], ["Se", "2e", 0.7895, 0.25, 0.9925]], "relaxed_in": "r²SCAN+rVV10", "starting_structure": "a calculated one from the Alexandria database"}, "ground_state": {"method": "r²SCAN+rVV10", "program": "dft", "energy_above_hull_meV_per_atom": 49, "magnetic_order": "ferromagnetic", "kind_of_order_is_decided_in_this_method": false}, "notes_on_the_results": {"notes": ["In 10²¹ V/m², Vzz comes out as +12.3 (asymmetry 0.96) at Pu. That isn't given as a value, since the f shell may be partly filled, and this calculation can't be relied on for which of its orbitals are filled.", "Where the asymmetry is near 1, Vzz's sign and axis say little.", "The remaining notes are on the crystal's structure and ground state.", "The ground state's moments on plutonium are the spins alone, without the orbital moments that spin–orbit coupling brings. The real moments on plutonium, and their order, may be quite different, or they may vanish.", "The magnetic order is undecided, since the lowest states are too close to rank with confidence."]}, "run_times": {"this_property": ["r²SCAN+rVV10 single point with electric field gradients (12 atoms, 144 k-points, spin-polarised): 59 s on 16 vCPUs (AMD EPYC)."]}}